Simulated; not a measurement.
{"reaction": "SbH2(OEt) → SbH2 + OEt", "what": "Loss of OEt from ethoxodihydridoantimony as a radical, in the gas", "ligands": {"OEt": "ethoxo"}, "about": "Each species is calculated as one uncharged molecule in vacuum, in its lowest form found, whatever its form in a real solid, liquid or vapour. Molecules are chosen to fill series, and some have never been made.", "series": ["Loss of OEt from MH2(OEt) as a radical, in the gas", "Loss of X from SbH2X as a radical, in the gas", "Loss of OEt from Sb(OEt)Z2 as a radical, in the gas"], "method": {"program": "The DFT code, in Gaussian basis sets, with all electrons and scalar relativity (X2C).", "structures": "Shapes, conformers and spins were searched with the learned potential OrbMol-v2. The lowest few of each spin were then relaxed in PBE0-D3(BJ), which also gave the harmonic vibrations. That used x2c-TZVPPall on C and H, and the energies' basis on other atoms.", "energies": "Single points on those structures, each with a search for lower electronic states, in x2c-TZVPPall (quadruple zeta from K on) with added diffuse functions, and with no counterpoise correction. Open shells are unrestricted, and so is a singlet where that lowers it. Each species has the spin that is lowest in ωB97M-V, which is the main method. ωB97M(2) is a double hybrid.", "CCSD(T)": "On restricted Hartree–Fock orbitals, in x2c-TZVPPall, plus MP2's change on going to x2c-QZVPPall with added diffuse functions. Hf to Hg instead have cc-pwCVTZ-PP and cc-pwCVQZ-PP, with core potentials. The valence is correlated, with any shells just under it, and the rest is frozen. It isn't extrapolated to a complete basis.", "thermal_terms": "An ideal gas at 1 bar, of rigid rotors with PBE0-D3(BJ)'s unscaled harmonic vibrations. The entropy of modes under about 100 cm⁻¹ is damped by Grimme's formula. Only one conformer counts, so entropies and free energies of floppy molecules are rough. All the methods share these terms, and the spin–orbit shift.", "charges_and_bond_orders": "Intrinsic charges and spin populations come from the DFT code's own form of intrinsic atomic orbitals, and bond orders are Wiberg–Mayer indices in similar orbitals.", "spin_orbit_coupling": "Its shift is that of self-consistent two-component PBE0, in a triple-zeta basis with spin–orbit core potentials on heavy atoms. A light degenerate radical has its first-order lowering instead, and a free F, Cl or Br atom has its hydride's shift plus that lowering (an atom's from the DFT code's built-in PBE atom)."}, "check_against_measurements": "This reaction counts as unchecked, as the check had too few cases like it. On 36 measured main-group bond enthalpies (nearly all to H, halogens or alkyls, and none of them to Ga or In), ωB97M-V is off by a mean of 10 kJ/mol (3.1%), and passes the marks that were set beforehand.", "check_of_the_search": "Of 139 random reactions that were searched again, with 2.5 times the effort and other random starts, 0 of 263 species and 2 of 32 saddles came out over 4 kJ/mol lower. The largest fall in a barrier was 41 kJ/mol (13%). The reaction enthalpies moved by a mean of 0.1 kJ/mol (0.04%). That leaves out 1 whose repeat hadn't ended.", "products_less_reactants": {"enthalpy_at_298_K_kJ_per_mol": {"ωB97M-V": 263.6, "PBE0-D3(BJ)": 252.9, "r²SCAN-D4": 248.4, "ωB97M(2)": 276.1, "CCSD(T)": 274.5}, "agreement": "The 5 values agree on its sign. They span 28 kJ/mol, or 10% of ωB97M-V's.", "its_parts_kJ_per_mol": {"ωB97M-V electronic energy": 281.2, "spin–orbit shift": -1.0, "PBE0-D3(BJ) zero-point energy": -21.6, "heating to 298 K": 5.0}, "PBE0-D3(BJ)_entropy_at_298_K_J_per_mol_K": 176, "ωB97M-V_Gibbs_energy_at_1_bar_kJ_per_mol": {"298 K": 211, "500 K": 175, "700 K": 139}, "D3(BJ)_dispersion's_part_of_PBE0's_value_kJ_per_mol": 7.8}, "the_broken_bond_in_PBE0-D3(BJ)": {"ligand": "OEt", "distances_Å": {"Sb–O": 1.959}, "bond_order": 0.78, "relaxed_force_constant_N_per_m": 317, "ligand's_intrinsic_charge_e": -0.46, "ligand's_Bader_charge_e": -0.62, "electronic_energy_to_part_the_unrelaxed_fragments_kJ_per_mol": 280, "their_relaxation_afterwards_kJ_per_mol": {"the rest": 0, "the ligand": -10}}, "ceilings_on_the_rate": {"method": "A rough ceiling, as no path was searched: the equilibrium constant, times the rate at which the two products would rejoin if every collision of hard spheres 5 Å across did so, and at most kT/h. A barrier to rejoining, a change of spin or the need to line up makes the real rate lower, perhaps by powers of ten. It's the forward rate alone, in the high-pressure limit, so a small molecule at a reactor's pressure can be far slower, and a surface far faster. The rates aren't checked against measurements, and an error of 10 kJ/mol changes one 8-fold at 300 °C. The methods share their entropies, whose error can be tenfold too, and isn't in the spread.", "200 °C": {"log10_of_the_rate_per_s": {"ωB97M-V": -10.0, "PBE0-D3(BJ)": -8.8, "r²SCAN-D4": -8.3, "ωB97M(2)": -11.4, "CCSD(T)": -11.2}, "spread_across_methods_in_powers_of_ten": 3.1, "in_ωB97M-V": {"set_by": "the products' parting", "ΔH_kJ_per_mol": 264, "log10_of_the_prefactor_of_exp(−ΔH/RT)_per_s": 19.1}}, "300 °C": {"log10_of_the_rate_per_s": {"ωB97M-V": -4.9, "PBE0-D3(BJ)": -4.0, "r²SCAN-D4": -3.5, "ωB97M(2)": -6.1, "CCSD(T)": -5.9}, "spread_across_methods_in_powers_of_ten": 2.5, "in_ωB97M-V": {"set_by": "the products' parting", "ΔH_kJ_per_mol": 263, "log10_of_the_prefactor_of_exp(−ΔH/RT)_per_s": 19.0}}, "400 °C": {"log10_of_the_rate_per_s": {"ωB97M-V": -1.4, "PBE0-D3(BJ)": -0.6, "r²SCAN-D4": -0.2, "ωB97M(2)": -2.4, "CCSD(T)": -2.2}, "spread_across_methods_in_powers_of_ten": 2.1, "in_ωB97M-V": {"set_by": "the products' parting", "ΔH_kJ_per_mol": 262, "log10_of_the_prefactor_of_exp(−ΔH/RT)_per_s": 19.0}}}, "species": [{"species": "SbH2(OEt)", "name": "ethoxodihydridoantimony", "formula": "C2H7OSb", "spin": "singlet", "starts_relaxed": {"by the learned potential": 32, "by DFT, until clearly higher": 2}, "in_PBE0-D3(BJ)": {"bonds_to_the_centre": [{"ligand": "H", "count": 2, "distances_Å": {"Sb–H": 1.724}, "bond_order": 0.94, "relaxed_force_constant_N_per_m": 213, "ligand's_intrinsic_charge_e": -0.13}, {"ligand": "OEt", "count": 1, "distances_Å": {"Sb–O": 1.959}, "bond_order": 0.78, "relaxed_force_constant_N_per_m": 317, "ligand's_intrinsic_charge_e": -0.46}], "angles_degrees": {"H–Sb–H": [89], "H–Sb–O": [96]}, "centre's_charge_e": {"intrinsic": 0.72, "Bader": 1.32}, "dipole_moment_D": 0.95, "highest_filled_level_eV": -7.61, "orbital_gap_eV": 6.52, "zero_point_energy_kJ_per_mol": 219.2, "entropy_at_298_K_J_per_mol_K": 337, "strongest_harmonic_infrared_bands_[cm⁻¹,km/mol]": [[616, 84], [1099, 90], [1134, 104], [1907, 380], [3134, 44]], "atoms_Å": "Sb 0.000 0.000 0.000; H 1.072 -1.036 -0.867; H -0.729 0.465 -1.491; C -2.708 -3.268 -0.020; C -1.708 -2.293 -0.590; O -1.311 -1.393 0.424; H -2.267 -3.828 0.806; H -3.030 -3.975 -0.787; H -3.586 -2.740 0.355; H -2.149 -1.742 -1.433; H -0.833 -2.830 -0.984"}}, {"species": "SbH2", "name": "antimony dihydride", "formula": "H2Sb", "spin": "doublet", "⟨S²⟩_in_ωB97M-V": 0.754, "starts_relaxed": {"by the learned potential": 8, "by DFT, until clearly higher": 3}, "in_PBE0-D3(BJ)": {"bonds_to_the_centre": [{"ligand": "H", "count": 2, "distances_Å": {"Sb–H": 1.712}, "bond_order": 0.99, "relaxed_force_constant_N_per_m": 225, "ligand's_intrinsic_charge_e": -0.09}], "angles_degrees": {"H–Sb–H": [90]}, "centre's_charge_e": {"intrinsic": 0.17, "Bader": 0.66}, "centre's_intrinsic_spin_population": 1.05, "dipole_moment_D": 0.24, "highest_filled_level_eV": -6.38, "orbital_gap_eV": 3.27, "zero_point_energy_kJ_per_mol": 28.4, "entropy_at_298_K_J_per_mol_K": 235, "strongest_harmonic_infrared_bands_[cm⁻¹,km/mol]": [[839, 34], [1955, 329]], "atoms_Å": "Sb 0.000 0.000 0.000; H -0.379 -0.362 1.630; H 1.387 -0.999 0.090"}}, {"species": "OEt", "name": "ethoxyl radical", "formula": "C2H5O", "smiles": "CC[O]", "spin": "doublet", "⟨S²⟩_in_ωB97M-V": 0.754}], "run_times": ["search over shapes, conformers and spins, with the learned potential OrbMol-v2, 3 runs (3 to 11 atoms): 14 to 61 s each on 4 vCPUs (AMD EPYC).", "PBE0-D3(BJ) relaxations and vibrations, in the DFT code, 3 runs (3 to 11 atoms): 41 to 140 s each on 4 vCPUs (AMD EPYC).", "single points in four functionals, with PBE0's charges and bond orders, in the DFT code, 3 runs (3 to 11 atoms): 16 to 99 s each on 4 vCPUs (AMD EPYC).", "PBE0 single points without and with spin–orbit coupling, in the DFT code, 3 runs (3 to 11 atoms): 6 to 19 s each on 4 vCPUs (AMD EPYC).", "CCSD(T) in a triple-zeta basis, and MP2 in a quadruple-zeta one, in the DFT code (11 atoms): 37 s on 16 vCPUs (AMD EPYC).", "CCSD(T) in a triple-zeta basis, and MP2 in a quadruple-zeta one, in the DFT code (3 atoms): 6 s on 4 vCPUs (AMD EPYC).", "CCSD(T) in a triple-zeta basis, and MP2 in a quadruple-zeta one, in the DFT code (8 atoms): 27 s on 8 vCPUs (AMD EPYC).", "PBE0-D3(BJ) single points of the two unrelaxed fragments, in the DFT code (8 atoms): 16 s on 4 vCPUs (AMD EPYC)."]}